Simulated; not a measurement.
{"formula": "C11H10BrN3O", "space_group": "P-1", "property": "refractive index and optical absorption", "method": {"name": "r²SCAN+rVV10 by independent particles, moved to HSE06's gap, without excitons, local fields, phonons or spin–orbit coupling", "program": "dft", "known_error": "In our tests on three crystals of molecules or rare-gas atoms the refractive index was 6 to 9% too high, partly because their relaxed cells are denser than the measured ones."}, "notes": ["Local fields, which are strong in a molecule or a molecular ion, would lower the index most along its bonds, and can halve the birefringence, though they hardly changed a carbonate's.", "The onsets rest on HSE06's gap, which is too narrow in such crystals, and leave out excitons, which lower a real edge and so take back much of that error, or reverse it. In our two tests, that gap lay 0.3 and 0.4 eV above the measured edge of absorption.", "Coordinates of k are in the reciprocal axes of the conventional cell.", "The remaining notes are on the crystal's structure and ground state.", "In a crystal of molecules, the gap in r²SCAN+rVV10 was typically 35 to 45% narrower than by G₀W₀ in our tests."], "values": {"refractive_index_at_long_wavelengths": 1.81, "electronic_permittivity": 3.27, "refractive_index_at_589_nm": 1.86, "refractive_index_at_589_nm_by_polarisation": {"at 48° from a": 1.59, "at 23° from b": 1.87, "at 46° from a": 2.1}, "birefringence_at_long_wavelengths": 0.447, "birefringence_at_589_nm": 0.511, "abbe_number": 21, "onset_of_direct_absorption_at_1_per_μm_eV": 4.35, "onset_above_band_gap_eV": 0.01, "onset_of_direct_absorption_at_10_per_μm_eV": 4.36, "direct_absorption_at_589_nm_per_μm": 0, "efficiency_of_an_ideal_solar_cell_0.5_μm_thick_by_direct_absorption_percent": 0.0}, "structure": {"cell": {"a": 5.464, "b": 6.451, "c": 15.085, "alpha": 85.95, "beta": 79.81, "gamma": 89.36}, "sites": [["C", "2i", -0.0051, 0.1156, 0.347], ["C", "2i", 0.153, 0.7107, 0.6643], ["C", "2i", 0.1753, 0.0794, 0.4076], ["C", "2i", 0.2107, 0.5265, 0.6115], ["C", "2i", 0.2803, 0.4183, 0.1224], ["C", "2i", 0.3355, 0.4105, 0.8062], ["C", "2i", 0.3235, 0.8825, 0.3995], ["C", "2i", 0.3453, 0.6264, 0.104], ["C", "2i", 0.3992, 0.619, 0.7871], ["C", "2i", 0.41, 0.2948, 0.1773], ["C", "2i", 0.4649, 0.2865, 0.8609], ["H", "2i", 0.1135, 0.3875, 0.6452], ["H", "2i", 0.1548, 0.5542, 0.5462], ["H", "2i", 0.134, 0.3521, 0.0933], ["H", "2i", 0.1816, 0.3442, 0.7814], ["H", "2i", 0.1982, 0.7488, 0.4126], ["H", "2i", 0.365, 0.1316, 0.1913], ["H", "2i", 0.4099, 0.494, 0.6019], ["H", "2i", 0.4238, 0.8741, 0.3303], ["H", "2i", 0.4114, 0.1257, 0.8774], ["H", "2i", 0.4539, 0.8748, 0.4465], ["O", "2i", 0.2077, 0.209, 0.4601], ["N", "2i", 0.0291, 0.0174, 0.7175], ["N", "2i", 0.1766, 0.9379, 0.7687], ["N", "2i", 0.2544, 0.7497, 0.737], ["Br", "2i", 0.1772, 0.7976, 0.0268]], "relaxed_in": "r²SCAN+rVV10", "starting_structure": "a measured one from the Crystallography Open Database"}, "ground_state": {"method": "r²SCAN+rVV10", "program": "dft", "energy_above_hull_meV_per_atom": 306, "magnetic_order": "none"}, "notes_on_the_results": {"notes": ["Every transition is moved up by 0.81 eV, which makes the least direct gap 4.35 eV, as in HSE06. That is also its band gap, to within 0.02 eV.", "The transition across r²SCAN+rVV10's least direct gap, at a point near k = (0.38, −0.19, 0.02), is weak: its Kane energy 2|p|²/m is 0.85 eV, as a mean over polarisations. The first transition at that point whose mean Kane energy is 1 eV or more lies 0.47 eV higher. But absorption is strong just above that gap, so the transition across the least direct gap doesn't describe the edge.", "Some polarisation reaches 1 per μm at 4.35 eV, and at 4.77 eV all of them do, a spread of 0.42 eV. The first polarisation lies at 38° from c and the last at 44° from a, 88° apart.", "Up to 11 eV, the mean ε₂, smoothed by 0.1 eV, has peaks of 3.2 at 4.8 eV, 3.9 at 5.5 eV and 2.4 at 8.8 eV.", "The remaining notes are on the crystal's structure and ground state.", "Its volume ends 5% smaller than in the measured structure from which it began. The calculation leaves out thermal and zero-point expansion."]}, "run_times": {"this_property": ["HSE06 single point with band energies (52 atoms, 12 k-points, bands at 8 k-points): 28 s on 16 vCPUs (AMD EPYC).", "r²SCAN+rVV10 single point with independent-particle optics (52 atoms, 36 k-points, 208 bands, k·p interpolation between the k-points): 35 s on 16 vCPUs (AMD EPYC).", "r²SCAN+rVV10 single point with independent-particle optics (52 atoms, 36 k-points, 1 k-point for the optics, 79 empty bands): 36 s on 16 vCPUs (AMD EPYC).", "Together these used 26 vCPU-minutes."]}}